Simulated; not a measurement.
{"formula": "SrSiN2", "space_group": "P2_1/c", "property": "point defect", "of": {"defect": "Li on Sr's site"}, "method": {"name": "r²SCAN supercell at one k-point, searched from several starting structures in PBEsol, corrected for its size, and set against HSE06's band edges", "program": "VASP 6.6.1, with our DFT code for the band edges and the permittivity, and pydefect 0.10.1 for the correction", "known_error": "Twenty-four acceptors' levels were 0.26 eV from measured ones on average, and mostly too deep, and localised holes were up to 0.8 eV too deep; formation energies were 0.5 eV off for Schottky and Frenkel pairs, nearly all in halides, and a like calculation of neutral oxygen vacancies was 0.8 eV off."}, "notes": ["Charges from +1 to −1 were calculated, in a supercell of 64 atoms whose images lie 9.6 Å apart. There, at one mean-value k-point, away from Γ, VASP relaxed seven defect structures with PBEsol, and then, with r²SCAN, the best at each charge that the defect held. A relaxation stops, often at its first step in the second functional, once it is predicted to gain under 4 meV more in the first or 8 meV in the second, and that gain is counted. One that runs out of steps may have up to 50 meV left. The size correction (after Kumagai and Oba) uses a static permittivity of 13.7 to 16.0 by axis.", "Places off the site weren't searched at a charge of −1, and so small an ion may lie lower at one. Only the nearest neighbours are listed, so longer bonds may be left out. HSE06 often makes so wide a gap too narrow, by a few tenths of an eV or, in the widest, by over 2 eV, so levels may lie further from one edge or both than is given, and one just inside the true gap may be missed. The edges' error also passes into the formation energies of charged states, and of those with a shallow or localised carrier.", "The remaining notes are on the crystal's structure and ground state.", "The gap in r²SCAN is typically 20 to 30% too narrow, by our tests."], "caution": "Some of these results are doubtful; see the notes after them.", "structure": {"cell": {"a": 5.995, "b": 7.273, "c": 5.509, "beta": 113.49}, "sites": [["Sr", "4e", 0.1617, 0.0707, 0.3241], ["Si", "4e", 0.3926, 0.6413, 0.4343], ["N", "4e", 0.2819, 0.7274, 0.1188], ["N", "4e", 0.2932, 0.0899, 0.9162]], "relaxed_in": "r²SCAN", "starting_structure": "a measured one from the Crystallography Open Database"}, "values": {"host_band_gap_eV": 4.08, "stable_charges": [0, -1], "further_charges_may_be_stable": true, "transition_levels": [{"charges": "0/-1", "above_valence_band_eV": 0.5, "below_conduction_band_eV": 3.58, "kind": "hole localised at the defect"}], "formation_energy_with_fermi_level_at_valence_band_top_eV": {"0": 2.47, "-1": 2.97}, "formation_energy_with_fermi_level_in_mid_gap_eV": 0.93, "growth_for_these_energies": {"favours_the_defect": "most", "chemical_potentials_from_elements_at_0_K_eV": {"Li": -0.75, "Sr": -1.46}, "in_equilibrium_with": ["N₂ gas at 1000 K and 1 bar", "solid LiSi₂N₃ from the Materials Project", "solid Li₂SrSi₂N₄ from the Materials Project"]}, "unpaired_electrons": {"0": 1, "-1": 0}}, "ground_state": {"method": "r²SCAN", "program": "our DFT code", "energy_above_hull_meV_per_atom": 0, "magnetic_order": "none"}, "notes_on_the_results": {"notes": ["Aligned by the mean electrostatic potential, HSE06's valence-band top lies 0.58 eV below r²SCAN's, and its conduction-band bottom 0.09 eV above r²SCAN's, whose gap is 3.41 eV with the supercell's settings. Unless it is said below, a deep level stays put while those edges move, so its depth changes by that edge's shift.", "At the level (0/−1) the hole is localised on a single N (one with 2 Si and 3 Sr neighbours). Its energy is taken from the orbital that it empties, in the distorted cell with that orbital filled, since r²SCAN would spread it out, and moves with the valence-band top from r²SCAN to HSE06. In our tests holes that spread this far over their neighbours came out 0.2 to 0.3 eV too deep in a cell of the usual size. It isn't known whether the defect can turn positive, since no starting structure put a second hole into the first one's distortion.", "At a charge of −1, it has 2 N at 1.98 to 2.08 Å and 1 Si at 3.12 Å, where Sr had 7 N at 2.58 to 3.04 Å and 1 Si at 3.09 Å (of which 5 N are now 3.25 to 3.61 Å away), and lies 0.9 Å off the site. At a charge of 0 the defect has the localised hole. 35% of its orbital is on one N, with 45% in all on four more N nearby. The first N's 2 bonds to Si, of 1.71 Å, lengthen by 0.02 Å, and its 3 bonds to Sr, of 2.84 to 3.14 Å, lengthen by between 0.02 and 0.07 Å.", "The following capture's numbers are only for information, and aren't settled, since the carrier is loosely trapped, and in GaN such a one's emission came out 0.8 eV too low. At a charge of 0 the defect can capture an electron from the conduction-band bottom, which frees 3.58 eV. The atoms then move, by 2.2 amu^½ Å in mass-weighted distance, and give 0.53 eV to phonons, so the emission peaks at 3.04 eV. Of that relaxation, 0.30 eV is the correction for the cell's size, mostly for the ions' polarisation beyond it. The motion and its forces are only those within the cell. By the forces that set off that motion, the phonons' mean energy is 76 meV, and so the Huang–Rhys factor is 7.0. That makes the band 0.47 eV wide at half its height in the cold, and 0.50 eV at 300 K. The two states' parabolas cross 4.4 eV up, which is the classical barrier to capture without light. Any error in HSE06's gap passes into these energies.", "N₂ is taken as no richer than at 1000 K and 1 bar, and all else is at 0 K. With the Fermi level less than 1.11 eV below the conduction-band bottom its energy is below zero, so it would form until it had pushed the Fermi level back."]}, "run_times": {"this_property": ["Our DFT code, r²SCAN single point (16 atoms, 48 k-points): 7 s on 4 vCPUs (AMD EPYC).", "Our DFT code, HSE06 single point with band energies (16 atoms, 24 k-points, bands at 3 k-points): 47 s on 16 vCPUs (AMD EPYC).", "Our DFT code, r²SCAN single point with band energies (16 atoms, 90 k-points, bands at 4 k-points): 13 s on 4 vCPUs (AMD EPYC).", "Our DFT code, r²SCAN DFPT Γ-point phonons, permittivity and Born charges with their ground state (16 atoms, 48 k-points, further k-points of its own for the field's response): 28 s on 16 vCPUs (AMD EPYC).", "pydefect, finite-size charge corrections, 16 runs: 2 to 4 s each on 4 vCPUs (AMD EPYC), summing to 41 s.", "Its runs, timed or not, include those on the perfect crystal, and any on an element, but not those behind its hull of competing phases."]}}